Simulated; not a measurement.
{"formula": "Sc3Ru3GeAs2", "space_group": "P-62m", "property": "plasma frequency and Fermi velocity", "method": {"name": "r²SCAN", "program": "The DFT code and BoltzTraP2 26.3.1", "known_error": "In our tests on 28 metals, its plasma frequencies missed the measured ones by 13% in the median and were mostly too high, most of all in the magnets Fe and FeSn, at 1.7 and 2.6 times the measured."}, "notes": ["BoltzTraP2 interpolated the bands from 140 irreducible k-points. The sums over the Fermi surface are at 300 K, without spin–orbit coupling. The plasma frequency is Drude's, unscreened. All electrons are taken to have one mean free path λ, which isn't calculated. Correlations that make electrons heavier are left out."], "caution": "Some of these results are doubtful; see the notes after them.", "values": {"plasma_frequency_eV": 3.71, "rms_fermi_velocity_1e5_m_per_s": 5.68, "resistivity_times_mean_free_path_1e-16_ohm_m2": 21.2, "lowest_plasma_frequency_eV": 1.19, "highest_plasma_frequency_eV": 6.2, "resistivity_times_mean_free_path_along_best_axis_1e-16_ohm_m2": 7.83, "resistivity_times_mean_free_path_along_worst_axis_1e-16_ohm_m2": 144}, "structure": {"cell": {"a": 6.745, "c": 3.688}, "sites": [["Sc", "3f", 0.4081, 0, 0], ["Ru", "3g", 0.754, 0, 0.5], ["Ge", "1a", 0, 0, 0], ["As", "2d", "1/3", "2/3", 0.5]], "relaxed_in": "r²SCAN", "starting_structure": "a calculated one from the Open Quantum Materials Database"}, "ground_state": {"method": "r²SCAN", "program": "dft", "energy_above_hull_meV_per_atom": 0, "magnetic_order": "none"}, "notes_on_the_results": {"notes": ["The plasma frequency is 1.19 eV in the ab plane and 6.20 along c, with a root mean square of 3.71. On their own k-mesh, these sums have 0.26 states per eV and atom at the Fermi level.", "The resistivity times λ is 144 × 10⁻¹⁶ Ω m² in the ab plane and 7.83 along c, with a harmonic mean of 21.2.", "Its free electrons move almost only along one direction. Such a metal often opens a gap by a Peierls distortion, which needs a larger cell or less symmetry than the relaxation allows."]}, "run_times": {"this_property": ["r²SCAN single point with band energies, 2 runs (9 atoms, 396 k-points): 21 s (bands at 56 k-points) and 30 s (bands at 140 k-points) on 4 vCPUs (AMD EPYC).", "r²SCAN single point with band energies (9 atoms, 396 k-points, bands at 320 k-points): 17 s on 16 vCPUs (AMD EPYC).", "BoltzTraP2, band interpolation and Boltzmann transport, 2 runs (9 atoms, 5 bands): 5 s (56 irreducible k-points) and 5 s (140 irreducible k-points) on 4 vCPUs (AMD EPYC).", "Together these used 8.6 vCPU-minutes."]}}